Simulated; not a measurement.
{"step": "MoO2(CH3)F* → MoO2F* + CH3*", "face": "Mo(110)", "about": "Part of a network of reactions for the thermal atomic layer deposition of Mo on itself. The slab was cut from the crystal at rev-vdW-DF2's lattice (a = 3.149 Å), and is 6.7 Å thick, with its lowest 50% of atoms held. In rev-vdW-DF2's tests of this slab with Cl, CO and an adatom, a finer k-mesh than the energies' moved an energy of adsorption by up to 0.03 eV (1.5%), a wider cell (where the site was the same) by 0.02 eV (0.8%), and more held layers by 0.02 eV (0.9%), where the percentages are of those energies' mean size. ", "method": "Plane-wave PAW DFT in our DFT code. rev-vdW-DF2 made the structures and vibrations, from starts that learned potentials proposed, and r²SCAN+rVV10, optB88-vdW and RPBE are single points on those structures. optB88-vdW is close kin to rev-vdW-DF2, so their agreement shows little, and RPBE has no dispersion, so it binds large fragments too weakly. A star marks what is adsorbed. Each fragment is alone in its cell on a clean face, where a film that grows is crowded and rough. Energies are electronic, with no zero-point energy unless they say so. The slab is Mo64, with its lowest 32 atoms held, in a cell of 1.12 nm² by 22.5 Å, with a dipole correction. Its k-mesh is 2×2 shifted for structures and 3×3 for energies, which are extrapolated from a Gaussian smearing of 0.2 eV. Each energy had a search for lower electronic states. rev-vdW-DF2's also tested for a magnet, and the other methods have spin only where it found one. Wavenumbers are with the slab held still, so by the reduced mass the stretch of a bond to one of its atoms is too low, by up to about half where that atom is much the lighter. Reactants and products are each at their lowest found, and apart, from runs that aren't among those timed here. Atoms count as bonded within 1.22 times the sum of their covalent radii plus 0.1 Å, and hollows of different stacking aren't told apart.", "search": "The learned potential PET-MAD began 18 scans and 40 guesses with the bonds half made, and refined the lowest, which it also tried at 24 other places. Another learned potential climbed from 32 copies of the lowest tops. DFT tried 4 of the lowest paths, and a lower one may exist. Moves between sites and conformers are taken to be faster than the step. One calculator jumped between all these structures, which is the likely cause of any warning on its trajectory's energy.", "known_errors": ["Against 15 barriers of small molecules on Ru, Rh, Ir and NiAl, derived from measurements (three are those of functionals that match molecular beams, one of them RPBE), the mean absolute error was 0.41 eV (46% of the mean size) in rev-vdW-DF2, 0.50 (55%) in r²SCAN+rVV10, 0.35 (39%) in optB88-vdW and 0.16 (18%) in RPBE. On average rev-vdW-DF2 put the 7 from the gas 0.56 eV (77%) too low, the 5 splittings on the surface 0.29 eV (31%) too low and the 3 recombinations 0.28 eV (22%) too high. In rev-vdW-DF2, 29 differences between them of over 0.2 eV (0.87 on average) were 58% off, and 86% had the right sign. So rev-vdW-DF2 missed our pass mark (0.2 eV and 25%, with differences under 50% off and 85% right in sign). RPBE met it. Trends between faces are barely tested. No measured case had a halogen, a precursor or a large ligand, or was on Mo or a silicide.", "In all 26 whole reactions that were checked against tabulated enthalpies (of metal halides, carbonyls and RuO₄), all four methods put the way from the gaseous precursor to the film too far uphill, by a mean 1.6 to 1.9 eV a molecule (47% to 57% of the mean size). Their spread doesn't show this error, and how it's shared among the steps is unknown.", "A random 162 steps were searched again on PET-MAD alone, about three times as hard and from another seed. In rev-vdW-DF2 its top was over 0.1 eV lower (about 14% of a typical barrier) in 24, and that much higher in 11. Only 10 of the lower ones were converged saddles that lead to the products, and those were at most 0.5 eV lower.", "As a test of the program alone, VASP made r²SCAN+rVV10 single points on the same structures for 1099 steps of smaller fragments without spin. Its barriers differed from our DFT code's by a mean 0.004 eV (0.6% of their mean size), and by at most 0.03."], "outcome": "The top is a saddle that was converged on DFT's forces, with a negative curvature along its mode. DFT relaxations from its two sides gave the structures before and after it. Those could stop at 0.05 eV/Å, so either may be a shelf and no true minimum.", "top_above_the_reactants_eV": {"rev-vdW-DF2": 0.25, "r²SCAN+rVV10": 0.24, "optB88-vdW": 0.24, "RPBE": 0.22, "range": "0.03 eV, 13% of their mean size (0.01 eV without RPBE)"}, "reaction_energy_eV": {"rev-vdW-DF2": -0.57, "r²SCAN+rVV10": -0.58, "optB88-vdW": -0.55, "RPBE": -0.61, "range": "0.06 eV, 10% of their mean size (0.03 eV without RPBE)", "signs": "agree"}, "rates": {"about": "By transition-state theory, at kT/h over the highest in free energy of the top and the two sides, with no tunnelling, diffusion or count of equivalent paths. Where two fragments meet, a constant is per site, and is to be multiplied by both coverages. The adsorbate's atoms vibrate harmonically on a rigid slab, with imaginary modes and those under 50 cm⁻¹ raised to that, which understates the entropy of what is loosely bound.", "°C": [200, 300, 400], "forward": {"rev-vdW-DF2_zero_point_change_to_the_top_eV": -0.03, "rev-vdW-DF2_prefactor_over_the_top_at_300_°C_per_s": "1.1e+13", "log10_rate_constant_per_s": {"rev-vdW-DF2": [10.7, 11.2, 11.5], "r²SCAN+rVV10": [10.8, 11.2, 11.5], "optB88-vdW": [10.7, 11.2, 11.5], "RPBE": [11.0, 11.4, 11.7], "range": [0.3, 0.2, 0.2], "range_without_RPBE": [0.1, 0.0, 0.0]}}, "backward": {"rev-vdW-DF2_zero_point_change_to_the_top_eV": 0.0, "rev-vdW-DF2_prefactor_over_the_top_at_300_°C_per_s": "2.9e+12", "log10_rate_constant_per_s": {"rev-vdW-DF2": [3.8, 5.3, 6.4], "r²SCAN+rVV10": [3.7, 5.2, 6.3], "optB88-vdW": [3.9, 5.4, 6.5], "RPBE": [3.5, 5.1, 6.2], "range": [0.4, 0.3, 0.3], "range_without_RPBE": [0.2, 0.2, 0.2]}}}, "in_rev-vdW-DF2": {"apart": {"MoO2(CH3)F*": "Mo to 4 Mo; C to 2 Mo; H to 1 Mo; O to 3 Mo (×2)", "MoO2F*": "Mo to 4 Mo; O to 3 Mo (×2)", "CH3*": "C to 3 Mo"}, "along_the_path": {"before": {"eV_against_the_top_on_the_structures_mesh": -0.23, "parting_Mo1–C2_Å": 2.48, "bonded": "Mo to 4 Mo; C to 2 Mo; H to 1 Mo; O to 3 Mo (×2)"}, "top": {"eV_against_the_top_on_the_structures_mesh": 0.0, "parting_Mo1–C2_Å": 3.04, "bonded": "Mo to 4 Mo; C to 2 Mo; H to 1 Mo; O to 3 Mo (×2)"}, "after": {"eV_against_the_top_on_the_structures_mesh": -0.35, "parting_Mo1–C2_Å": 3.58, "bonded": "Mo to 4 Mo; C to 3 Mo; H to 1 Mo; O to 3 Mo (×2)"}}, "at_the_top": {"bonds_to_the_slab_Å": {"Mo1–Mo(s)": [2.5, 2.58, 2.82, 3.0], "C2–Mo(s)": [2.35, 2.37], "H5–Mo(s)": [2.07], "O7–Mo(s)": [2.1, 2.11, 2.26], "O8–Mo(s)": [2.12, 2.14, 2.18]}, "own_bonds_Å": {"C2–H3": 1.11, "C2–H4": 1.11, "C2–H5": 1.14, "Mo1–F6": 1.9, "Mo1–O7": 2.1, "Mo1–O8": 2.09}, "bader_charge_e": -2.16, "bader_charges_e": {"Mo1": 1.16, "C2": -0.46, "H3": -0.0, "H4": 0.02, "H5": -0.02, "F6": -0.64, "O7": -1.12, "O8": -1.09}, "work_function_eV": {"clean": 4.84, "with_it": 4.82}, "d_band_centre_of_the_bonded_atoms_when_clean_eV": -0.21, "largest_move_of_a_slab_atom_Å": 0.13, "wavenumbers_cm-1": "204i 76 100 119 161 199 211 304 320 325 363 372 385 444 468 533 602 672 1217 1303 1389 2515 2799 2843", "structure_Å": "Mo1 0.00 0.00 1.95; C2 2.45 1.79 1.94; H3 2.38 2.85 2.27; H4 2.02 1.23 2.79; H5 3.55 1.51 2.09; F6 -0.33 1.08 3.48; O7 0.45 -1.98 1.40; O8 -1.99 -0.37 1.41; Mo(s) -0.84 -1.31 -0.11; Mo(s) -1.70 1.32 0.13; Mo(s) 1.97 -1.31 0.10; Mo(s) 1.06 1.32 0.10; Mo(s) 3.77 1.25 0.05; Mo(s) 0.17 -3.79 0.08; Mo(s) -3.51 -1.21 0.09"}}, "run_times": ["a search for a fragment's poses with the learned potential PET-MAD (72 atoms): 617 s on 16 vCPUs (AMD EPYC).", "a search for a step's saddles with the learned potential PET-MAD (72 atoms): 613 s on 16 vCPUs (Intel Xeon).", "rev-vdW-DF2 search for a saddle and its ends in our DFT code, with the learned potential PET-MAD choosing the steps, 2 runs (72 atoms): 488 to 1,072 s each on 16 vCPUs (AMD EPYC).", "rev-vdW-DF2 relaxation of a slab in our DFT code (64 atoms): 29 s on 16 vCPUs (AMD EPYC).", "rev-vdW-DF2 single point on a slab in our DFT code, with a search for lower electronic states, 3 runs (64 to 72 atoms): 19 to 591 s each on 16 vCPUs (AMD EPYC, Intel Xeon).", "r²SCAN+rVV10 single point on a slab in our DFT code, with a search for lower electronic states, 2 runs (64 to 72 atoms): 123 to 484 s each on 16 vCPUs (AMD EPYC, Intel Xeon).", "optB88-vdW single point on a slab in our DFT code, with a search for lower electronic states, 2 runs (64 to 72 atoms): 37 to 63 s each on 16 vCPUs (AMD EPYC).", "RPBE single point on a slab in our DFT code, with a search for lower electronic states, 2 runs (64 to 72 atoms): 32 to 74 s each on 16 vCPUs (AMD EPYC).", "searches for saddles and their ends with a learned potential, and not DFT (72 atoms): 29 s on one shared H100.", "rev-vdW-DF2 force constants of an adsorbate by finite differences in our DFT code, 2 runs (72 atoms): 339 to 1,291 s each on 16 vCPUs (AMD EPYC, Intel Xeon)."]}